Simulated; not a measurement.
{"formula": "BiCu3S4", "space_group": "Pmn2_1", "property": "lattice thermal conductivity", "of": {"temperature_K": 600}, "method": {"name": "the phonons' Boltzmann equation with three-phonon, four-phonon and isotope scattering but none by electrons, and wave-like tunnelling between branches, on forces from r²SCAN", "program": "The DFT code, phono3py 4.13 and FourPhonon 1.3, with our own scripts for the force constants", "known_error": "In our tests near 300 K, some in PBEsol, crystals that were too anharmonic for this method or had imaginary modes came out at 0.3 to 4 times the measured value."}, "notes": ["The crystal is taken as perfectly ordered, and any mixing of its elements on one kind of site, as in a solid solution, would usually lower the conductivity, and greatly if their masses differ widely.", "In r²SCAN the crystal has no gap, or one of under 0.1 eV. Heat that electrons carry, which is most of a good metal's, is left out, and so is their scattering of phonons. In our test, InAs, InSb and black phosphorus, whose calculated gaps are under 0.1 eV, came within 13% of their measured conductivities. Cu, TiC and θ-TaN came within 15% of the lattice's part in published calculations that have that scattering, but W was 4 times as high. Al was about 2 to 3.5 times as high as published even without it. TiN, HfN, TaC and NbC, which were checked for their high values, were 4 to 9 times as high as published lattice parts.", "An element's sites are numbered in the order in which the structure lists them.", "The supercells' electrons are smeared by 0.2 eV, which weakens any anomaly that comes from the Fermi surface.", "Wavevectors q are in the reciprocal axes of the conventional cell.", "The vibrations are calculated without spin–orbit coupling, which can shift them with such heavy atoms."], "caution": "Some of these results are doubtful; see the notes after them.", "structure": {"cell": {"a": 7.644, "b": 6.555, "c": 6.437}, "sites": [["Bi", "2a", 0, 0.1666, 0], ["Cu", "2a", 0, 0.8214, 0.4973], ["Cu", "4b", 0.2491, 0.3328, 0.4927], ["S", "2a", 0, 0.1569, 0.4238], ["S", "2a", 0, 0.7917, 0.8474], ["S", "4b", 0.2228, 0.6477, 0.3432]], "relaxed_in": "r²SCAN", "starting_structure": "a calculated one from the Alexandria database"}, "values": {"conductivity_W_per_m_K": null}, "ground_state": {"method": "r²SCAN", "program": "dft", "energy_above_hull_meV_per_atom": 39, "magnetic_order": "none"}, "notes_on_the_results": {"notes": ["The conductivity isn't settled, since in displacements as large as thermal motion's at 600 K the cubic forces are 37.4% of the harmonic ones, and we trust force constants of the lattice at rest only up to 30%. The fitted force constants give no imaginary phonon.", "Its phonons' widths are on average 10.2% of their frequencies, where we trust this perturbation theory only up to 8%. The solution itself came to 0.68 W/(m K), as a mean over directions. That and the figures below may be far off, and count as no values. In our tests, crystals that were too anharmonic mostly came out at 0.4 to 0.9 times their measured conductivities, but CuI at 4 times. The force constants were fitted to the forces in 86 randomly displaced supercells, without the long-range forces of Born charges, which need a gap.", "By direction, the solution came to 0.74 W/(m K) along a, 0.57 along b and 0.73 along c.", "The heat capacity is 2.02 MJ/(m³ K). In displacements as large as classical thermal motion's, the cubic forces are 37% of the harmonic ones. The strongest bonds set that figure, which says little of a loosely held atom. Over all the modes, most of which carry little heat, the phonons' widths are on average 10.2% of their frequencies. Four-phonon collisions make 21% of the scattering of those that carry the heat.", "Half of the heat is carried by phonons below 35 cm⁻¹, and nine tenths below 119, in a spectrum that reaches 312 and whose widest gap runs from 163 to 184. Half is carried by free paths of over 3.4 nm, in modes that hold 1.2% of the heat capacity. Half is carried by phonons that are faster than 1.5 km/s, and half by those that live longer than 3.1 ps. These medians follow whichever modes still carry the heat, so more scattering can raise them.", "By frequency, in steps of 20 cm⁻¹ from zero, the shares of the heat are 16, 40, 8, 7, 11, 8 and 5%, with 5% above 140. By branch, counted from the lowest at each wavevector, the first 6 carry 16, 16, 19, 8, 3 and 2%, and the other 42 together 36%.", "These are the 8 modes with the largest shares of the heat on this mesh of 441 wavevectors, each with its number of equivalent wavevectors, its frequency, speed and lifetime, and their joint share: branch 3 at q = (1/7, 0, 0), ×2, 26 cm⁻¹, 3.9 km/s, 16 ps, 5.7%; branch 3 at q = (0, 1/7, 0), ×2, 29 cm⁻¹, 3.6 km/s, 14 ps, 5.5%; branch 3 at q = (0, 0, 1/9), ×2, 26 cm⁻¹, 4.3 km/s, 8.2 ps, 3.2%; branch 4 at q = (0, 1/7, 1/9), ×4, 36 cm⁻¹, 3.3 km/s, 6.1 ps, 2.9%; branch 3 at q = (1/7, 0, 1/9), ×4, 34 cm⁻¹, 3.6 km/s, 4.3 ps, 2.2%; branch 2 at q = (1/7, 1/7, 0), ×4, 17 cm⁻¹, 1.7 km/s, 16 ps, 2.0%; branch 1 at q = (1/7, 1/7, 1/9), ×8, 19 cm⁻¹, 1.6 km/s, 10 ps, 1.9%; branch 4 at q = (1/7, 1/7, 1/9), ×8, 42 cm⁻¹, 2.5 km/s, 3.1 ps, 1.5%. The modes nearest Γ also stand for the longer waves that the mesh misses, so their shares, and those of the lowest frequencies, depend on the mesh. The four-phonon rates are sampled at random, so the lifetime and share of a mode that is scattered mostly that way can be far off.", "It would be 20% higher without four-phonon scattering, the same with one isotope of each element, and the same by relaxation times, which treat every collision as resisting the flow. Tunnelling between modes gives 35% of it, or 0.24 W/(m K), which is left out of the shares of the heat above. Our own correction for the longest sound waves, which phono3py's mesh samples poorly, gives 9% of the conductivity. In grains of 100 nm, whose walls scatter every phonon, it is 0.63 W/(m K), or 93% as much. That includes 0.24 W/(m K) of tunnelling, which was calculated again with the walls' scattering added to the modes' widths. Of the heat in those grains, tunnelling aside, half is carried below 38 cm⁻¹ and nine tenths below 122, and the lowest three branches carry 46%. With tunnelling, the conductivity within such a grain is 0.67 W/(m K) along a, 0.51 along b and 0.69 along c. Tunnelling isn't calculated again for the mean values without four-phonon scattering and with one isotope of each element, but is held at 0.24 W/(m K).", "By the fitted force constants, the lowest optical mode at Γ is 32 cm⁻¹, moving the atoms mostly along a, with 75% of its kinetic energy on Bi and 19% on S (18% on S3); and the lowest mode of the waves that double the cell, at q = (0, 1/2, 1/2), is 24 cm⁻¹, moving the atoms mostly along a, with 53% of its kinetic energy on Bi, 27% on S (17% on S3) and 20% on Cu (20% on Cu2). Under 40 cm⁻¹ the fit can be off by tens of cm⁻¹, and can hide a weak instability. A mode can be low because its atoms are heavy, so these shares needn't show which atom is held most loosely.", "At 600 K its phonons are strongly damped. Heat then also shifts their frequencies, which is left out, and can change the value by a third or more.", "A separate calculation of its harmonic spectrum, by frozen waves, found no imaginary mode at its own wavevectors."]}, "run_times": {"this_property": ["Drawing of randomly displaced supercells: 2 s on 4 vCPUs (AMD EPYC).", "r²SCAN single point, 90 runs: from 11 s (48 atoms, 18 k-points) to 2.3 min (80 atoms, 18 k-points) on 16 vCPUs, summing to 71 min.", "phono3py and FourPhonon, phonon Boltzmann transport with three-phonon scattering and randomly sampled four-phonon processes, after a fit of force constants to given forces (16 atoms, 441 three-phonon q-points): 84 s on 16 vCPUs (AMD EPYC).", "Together these used 19 vCPU-hours."]}}